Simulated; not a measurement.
{"what": "The passage of one Rh atom through monolayer 1T-PtSe₂ with one Pt vacancy.", "series": ["Metals through monolayer 1T-PtSe₂ with one Pt vacancy (the metal changes)", "Rh through openings in monolayer 1T-PtSe₂ (the opening changes)", "Rh through sheets with one metal vacancy (the sheet changes)"], "method": "Plane-wave PAW DFT in our DFT code, with a smooth cutoff about 570 eV, Gaussian smearing of 0.01 eV, a dipole correction and a search for lower electronic states at each minimum and top. Structures, and every value that names no other method, are from r²SCAN+rVV10 on Γ alone, at its own lattice constant. The values of HSE06+rVV10, rev-vdW-DF2, RPBE are single points at those structures, and not their own minima or saddles. HSE06's rVV10 has our DFT code's own fitted damping. RPBE has no dispersion. VASP 6.6.1 repeated r²SCAN+rVV10's single points with its own PAW datasets, at 600 eV. Each value under energies includes the change that r²SCAN+rVV10 gave on a Γ-centred 3×3 k-mesh. The periodic cell is neutral, with one guest, and the sheet free-standing, with no substrate, metal film or field. Energies are static, with no zero-point or thermal terms, and with collinear spin and no spin–orbit coupling.", "search": "The learned potential PET-MAD-S 1.6 proposed the structures: it dropped the atom on up to ten spots of each face (or of one, where they're alike) and put it at 16 random places in the sheet, all within 2.7 Å of the defect's middle, and relaxed 8 ways through, of which 1 had its minima relaxed in DFT. The minima and tops given here were then relaxed in r²SCAN+rVV10, with every atom free and the cell fixed, the tops by a climbing elastic band. The atom was also dropped into the widest channel, and straight over the potential's best landing, in r²SCAN+rVV10 itself. The path is the lowest over all those hops, which may be joined through copies by symmetry. Hops that looked far lower than the highest weren't climbed. No path was tried on which the atom stays behind in place of one of the sheet's, so a lower route may exist. In the empty opening one Se has moved into the Pt site. If no minimum had that Se back and the guest on that site, one was started so.", "lab_check": "The barriers are unchecked, as we found no measured one for a metal's passage through a known opening. Against related measurements, mostly on supported sheets or bulk crystals, r²SCAN+rVV10 missed two of our marks. Taking a top under the free atom's energy plus 0.3 eV as passable, it gave 4 of 5 reported outcomes (3 of them inferred with DFT's help), but not the only one that was blocked, Au at bilayer silica. For K on graphene it gave a binding 46% (0.46 eV) stronger, and a height just over 7% lower, than those on graphite, against marks of 25% and 7%. It met our marks on 6 bond lengths in graphene's holes (1.2% off on average; 4 are EXAFS fits of N-doped carbon powders) and on adatoms' sites and magnetism (5 of 6 right, but not Co's site).", "known_errors": "The search can miss a lower path or minimum. A second one, with other random starts and twice the effort, moved 5 of 58 random cases' barriers by over 0.1 eV: one down by 0.4 eV (53%), and four up by 8 to 14%. Another learned potential led DFT to a barrier over 0.1 eV lower in 2 of 27 (by 4 to 5%), and to such a deeper minimum in 1 of 28 (by 7% of its binding). Cells about twice as large moved 10 barriers by 0.05 eV on average (1.5% of their mean, but 45% of the smallest), and their binding energies by up to 7%, though the cases that depend most on the k-mesh weren't among them. In 4 cases VASP, on the same structures, differed by up to 0.02 eV in the barrier (at most 8%) and up to 0.13 eV in the binding energy (29% of that one).", "definitions": "A minimum counts if the guest has pulled none of the sheet's atoms from its place and lies within 3.5 Å of the defect's axis, or else only where no other was found. A landing is the lowest such one that an atom dropped from that side relaxed into, which can lie within the sheet, or at which the proposed paths stopped at over 1.8 Å from the middle on that side, if the way from there has the same top. A barrier is the path's top over that landing, so it leaves out the energy to get away again afterwards. The binding energy is the free atom's and the empty sheet's, less that of the deepest minimum that counts, which needn't lie on the path. A height is over the sheet's middle plane, as that lies about the atom. The solid metal is fcc Rh. Here the atoms also count as in their places if all are within 1 Å of their sites in the perfect lattice, though moves and changed bonds count from the rebuilt empty opening.", "doubts": ["Some of these results are doubtful; see the notes after them."], "empty_sheet": {"cell": "Se32Pt15", "unstrained_lattice_constant_A": 3.684, "faces_are_alike": false, "widest_straight_channel_radius_to_the_nuclei_A": 1.81, "cell_moment_muB": {"r²SCAN+rVV10": 0.0, "HSE06+rVV10": 0.0, "rev-vdW-DF2": 0.0, "RPBE": 0.0, "r²SCAN+rVV10 in VASP": 0.0}, "highest_filled_and_lowest_empty_level_from_the_upper_vacuum_eV": {"r²SCAN+rVV10": [-5.44, -4.6], "HSE06+rVV10": [-5.63, -4.49]}, "about": "This is the lowest form that was found from starts near the plain cut. One whose atoms have hopped to other sites could be lower.", "largest_move_as_the_opening_relaxed_A": 2.25, "rebuilt": "Its lowest form that was found, which is used here, has moved one Se from a height of -1.3 to -0.2 Å."}, "free_atom_moment_muB": {"r²SCAN+rVV10": 3.0, "HSE06+rVV10": 3.0, "rev-vdW-DF2": 3.0, "RPBE": 3.0, "r²SCAN+rVV10 in VASP": 3.0}, "outcome": "A trap lies on the path, out of which the atom has to climb about 5.0 eV in r²SCAN+rVV10, more than the barrier from above. On the way from below the atom meets a trap, out of which it has to climb about 5.0 eV in r²SCAN+rVV10, more than the barrier from that side. A negative barrier means that those single points put the top's structure under the landing's, so that they show no barrier at that structure. In r²SCAN+rVV10 the opening holds the atom 5.7 eV more tightly than the perfect sheet does, so getting away costs more than passing.", "energies": {"barrier_from_above_eV": {"r²SCAN+rVV10": 0.03, "HSE06+rVV10": -0.06, "rev-vdW-DF2": 0.02, "RPBE": 0.29, "r²SCAN+rVV10 in VASP": 0.04}, "barrier_from_below_eV": {"r²SCAN+rVV10": 3.16, "HSE06+rVV10": 3.21, "rev-vdW-DF2": 2.85, "RPBE": 2.97, "r²SCAN+rVV10 in VASP": 3.16}, "binding_energy_eV": {"r²SCAN+rVV10": 8.7, "HSE06+rVV10": 8.47, "rev-vdW-DF2": 8.48, "RPBE": 7.37, "r²SCAN+rVV10 in VASP": 8.67}, "top_over_the_free_atom_eV": {"r²SCAN+rVV10": -3.23, "HSE06+rVV10": -3.01, "rev-vdW-DF2": -3.48, "RPBE": -2.42, "r²SCAN+rVV10 in VASP": -3.22}, "top_over_the_deepest_minimum_eV": {"r²SCAN+rVV10": 5.47, "HSE06+rVV10": 5.46, "rev-vdW-DF2": 5.0, "RPBE": 4.96, "r²SCAN+rVV10 in VASP": 5.45}, "deepest_minimum_over_the_solid_metal_eV": {"r²SCAN+rVV10": -2.91}, "top_over_the_solid_metal_eV": {"r²SCAN+rVV10": 2.55}, "deepest_minimum_over_an_adatom_on_the_perfect_sheet_eV": {"r²SCAN+rVV10": -5.73, "HSE06+rVV10": -6.01, "rev-vdW-DF2": -5.09, "RPBE": -4.89}, "top_over_an_adatom_on_the_perfect_sheet_eV": {"r²SCAN+rVV10": -0.26, "HSE06+rVV10": -0.55, "rev-vdW-DF2": -0.08, "RPBE": 0.07}}, "agreement": {"barrier_from_above": "The 4 functionals span 0.35 eV, and differ in sign.", "binding_energy": "The 4 functionals span 1.33 eV (15% of r²SCAN+rVV10's value), and agree on the sign.", "top_over_the_free_atom": "The 4 functionals span 1.06 eV (33% of r²SCAN+rVV10's value), and agree on the sign."}, "landing_from_above": {"height_A": 2.53, "nearest_neighbours_A": {"Se": [2.36, 2.37, 2.71]}, "guest_hirshfeld_moment_muB": 1.06, "guest_bader_charge_e": 0.26, "sheet_bonds_opened": ["Se–Se from 2.61 to 3.72 Å"], "largest_move_of_a_sheet_atom_A": 0.72, "cell_moment_muB": {"r²SCAN+rVV10": 1.0, "HSE06+rVV10": 1.0, "rev-vdW-DF2": 1.0, "RPBE": 1.0, "r²SCAN+rVV10 in VASP": 1.0}, "highest_filled_and_lowest_empty_level_from_the_upper_vacuum_eV": {"r²SCAN+rVV10": [-5.13, -4.63], "HSE06+rVV10": [-5.4, -4.54]}}, "landing_from_below": {"height_A": 0.16, "nearest_neighbours_A": {"Se": [2.37, 2.46, 2.46, 2.5, 2.5]}, "guest_hirshfeld_moment_muB": 0.11, "guest_bader_charge_e": 0.29, "sheet_bonds_opened": ["Se–Se from 2.68 to 3.89 Å", "Se–Se from 2.68 to 3.89 Å"], "largest_move_of_a_sheet_atom_A": 2.66, "cell_moment_muB": {"r²SCAN+rVV10": 1.0, "HSE06+rVV10": 1.0, "rev-vdW-DF2": 1.0, "RPBE": 1.0, "r²SCAN+rVV10 in VASP": 1.0}, "highest_filled_and_lowest_empty_level_from_the_upper_vacuum_eV": {"r²SCAN+rVV10": [-5.53, -5.24], "HSE06+rVV10": [-5.76, -5.16]}}, "deepest_minimum": {"height_A": -0.0, "nearest_neighbours_A": {"Se": [2.48, 2.48, 2.49, 2.5, 2.52, 2.52]}, "guest_hirshfeld_moment_muB": 0.12, "guest_bader_charge_e": 0.36, "sheet_bonds_opened": ["Se–Se from 2.60 to 3.35 Å", "Se–Se from 2.61 to 5.00 Å", "Se–Se from 2.68 to 3.63 Å", "Se–Se from 2.68 to 3.66 Å", "Se–Se from 2.60 to 3.38 Å"], "sheet_bonds_made": ["Pt–Se from 3.55 to 2.50 Å", "Pt–Se from 3.55 to 2.50 Å"], "largest_move_of_a_sheet_atom_A": 2.21, "cell_moment_muB": {"r²SCAN+rVV10": 1.0, "HSE06+rVV10": 1.0, "rev-vdW-DF2": 1.0, "RPBE": 1.0, "r²SCAN+rVV10 in VASP": 1.0}, "highest_filled_and_lowest_empty_level_from_the_upper_vacuum_eV": {"r²SCAN+rVV10": [-5.84, -5.71], "HSE06+rVV10": [-6.05, -5.73]}}, "top_of_the_path": {"height_A": 0.96, "nearest_neighbours_A": {"Se": [2.35, 2.41, 2.44, 2.47, 2.62], "Pt": [2.75, 2.81]}, "guest_hirshfeld_moment_muB": 0.52, "guest_bader_charge_e": 0.26, "sheet_bonds_opened": ["Se–Se from 2.68 to 3.64 Å", "Se–Se from 2.60 to 3.35 Å"], "largest_move_of_a_sheet_atom_A": 1.45, "cell_moment_muB": {"r²SCAN+rVV10": 1.0, "HSE06+rVV10": 1.0, "rev-vdW-DF2": 1.0, "RPBE": 1.0, "r²SCAN+rVV10 in VASP": 1.0}, "highest_filled_and_lowest_empty_level_from_the_upper_vacuum_eV": {"r²SCAN+rVV10": [-5.07, -4.79], "HSE06+rVV10": [-5.32, -4.65]}, "energy_of_bending_the_sheet_alone_eV": 2.89}, "path": {"about": "From above to below, in r²SCAN+rVV10, without the finer mesh. Energies count from the landing from above, and the images' include the smearing's entropy.", "steps": [{"minimum_eV": 0.0, "height_A": 2.53, "nearest_neighbours_A": {"Se": [2.36, 2.37, 2.71]}}, {"hop": "climbed", "top_eV": 0.0, "images_height_A": [2.53, 2.54, 1.8, 0.34, 0.02, 0.03, 0.49], "images_eV": [0.0, 0.0, -2.05, -2.97, -3.35, -4.51, -1.63], "images_cell_moment_muB": [1.0, 1.0, 1.0, 1.0, 1.0, 1.0, 1.0], "its_dips_relaxed": [{"minimum_eV": -4.96, "height_A": -0.0, "nearest_neighbours_A": {"Se": [2.48, 2.48, 2.49, 2.5, 2.52, 2.52]}}]}, {"minimum_eV": -1.63, "height_A": 0.49, "nearest_neighbours_A": {"Se": [2.29, 2.37, 2.37, 2.4], "Pt": [2.73, 2.75]}}, {"hop": "climbed", "top_eV": 0.08, "images_height_A": [0.49, 0.88, 0.96, 0.97, 0.3, 0.06, -0.64, -1.01, 0.16], "images_eV": [-1.63, -1.59, 0.08, -0.64, -2.56, -2.76, -0.31, -0.73, -2.9], "images_cell_moment_muB": [1.0, 1.0, 1.0, 1.0, 1.0, 1.0, 1.0, 1.0, 1.0], "its_dips_relaxed": [{"minimum_eV": -2.9, "height_A": 0.16, "nearest_neighbours_A": {"Se": [2.37, 2.46, 2.46, 2.5, 2.5]}}]}, {"minimum_eV": -2.9, "height_A": 0.16, "nearest_neighbours_A": {"Se": [2.37, 2.46, 2.46, 2.5, 2.5]}}], "crosses_this_far_from_the_axis_A": 0.1}, "structures": {"about": "Cartesian positions in Å, from r²SCAN+rVV10, of the guest and of 24 of the sheet's atoms about its way.", "cell": [[14.737, 0.0, 0.0], [-7.368, 12.763, 0.0], [0.0, 0.0, 17.0]], "empty": ["Se 1.89 -1.15 1.36", "Se 0.00 -0.21 -0.15", "Pt -1.84 3.14 -0.05", "Se 0.00 2.02 1.21", "Se -1.96 1.08 -1.46", "Se -1.82 5.26 1.28", "Se -3.68 4.21 -1.35", "Pt 1.82 -3.24 0.06", "Pt 3.67 -0.04 -0.03", "Se 3.62 -2.17 -1.35", "Pt 1.84 3.14 -0.05", "Se 3.67 2.09 1.30", "Se 1.96 1.08 -1.46", "Se 1.82 5.26 1.28", "Se 0.00 4.22 -1.39", "Se -5.50 -1.11 1.29", "Pt -3.67 -0.04 -0.03", "Se -1.89 -1.15 1.36", "Se -3.62 -2.17 -1.35", "Pt -5.52 3.15 -0.02", "Se -3.67 2.09 1.30", "Se -5.51 1.01 -1.34", "Pt -1.82 -3.24 0.06", "Se 0.00 -4.28 1.34"], "landing_from_above": ["Rh -1.36 0.79 2.49", "Se 1.90 -1.20 1.28", "Se 0.01 -0.38 -0.58", "Pt -1.81 3.19 0.01", "Se -0.05 2.58 1.66", "Se -1.86 1.08 -1.41", "Se -1.85 5.32 1.29", "Se -3.69 4.17 -1.36", "Pt 1.87 -3.29 0.00", "Pt 3.65 -0.05 -0.07", "Se 3.63 -2.18 -1.40", "Pt 1.82 3.14 0.04", "Se 3.68 2.05 1.31", "Se 1.82 1.07 -1.37", "Se 1.84 5.30 1.32", "Se 0.02 4.22 -1.33", "Se -5.52 -1.09 1.26", "Pt -3.67 -0.07 -0.04", "Se -2.10 -1.22 1.50", "Se -3.61 -2.20 -1.34", "Pt -5.51 3.13 0.02", "Se -3.53 2.00 1.40", "Se -5.50 1.04 -1.36", "Pt -1.81 -3.26 0.07", "Se 0.03 -4.31 1.30"], "landing_from_below": ["Rh 0.00 -0.32 0.20", "Se 1.94 -1.35 1.30", "Se 0.00 0.67 2.36", "Pt -1.83 3.19 0.02", "Se 0.00 2.85 1.66", "Se -1.69 0.95 -1.13", "Se -1.88 5.39 1.23", "Se -3.67 4.14 -1.42", "Pt 1.84 -3.32 -0.14", "Pt 3.66 -0.09 -0.01", "Se 3.63 -2.16 -1.44", "Pt 1.83 3.19 0.02", "Se 3.68 2.06 1.30", "Se 1.69 0.95 -1.13", "Se 1.88 5.39 1.23", "Se 0.00 4.21 -1.37", "Se -5.54 -1.16 1.24", "Pt -3.66 -0.09 -0.01", "Se -1.94 -1.35 1.30", "Se -3.63 -2.16 -1.44", "Pt -5.52 3.10 -0.08", "Se -3.68 2.06 1.30", "Se -5.49 0.98 -1.38", "Pt -1.84 -3.32 -0.14", "Se 0.00 -4.36 1.13"], "deepest_minimum": ["Rh -0.04 0.07 0.00", "Se 1.81 -1.04 1.31", "Se 0.00 -2.09 -1.31", "Pt -1.81 3.14 0.00", "Se 0.05 2.13 1.37", "Se -1.87 1.02 -1.37", "Se -1.83 5.29 1.33", "Se -3.67 4.23 -1.32", "Pt 1.83 -3.17 0.00", "Pt 3.66 0.01 0.01", "Se 3.67 -2.11 -1.33", "Pt 1.86 3.20 0.03", "Se 3.70 2.13 1.34", "Se 1.82 1.09 -1.32", "Se 1.86 5.34 1.35", "Se 0.01 4.23 -1.32", "Se -5.54 -1.07 1.32", "Pt -3.70 -0.01 -0.03", "Se -1.85 -1.03 1.31", "Se -3.69 -2.14 -1.34", "Pt -5.52 3.18 -0.01", "Se -3.67 2.10 1.32", "Se -5.56 1.06 -1.35", "Pt -1.84 -3.17 -0.01", "Se 0.00 -4.24 1.33"], "top_of_the_path": ["Rh -1.46 0.83 1.20", "Se 2.44 -1.66 1.60", "Se 0.74 0.01 1.08", "Pt -1.94 3.31 -0.03", "Se -0.12 2.81 1.68", "Se -1.87 1.09 -1.22", "Se -1.91 5.45 1.22", "Se -3.74 4.19 -1.51", "Pt 1.93 -3.37 -0.04", "Pt 3.75 -0.13 0.05", "Se 3.69 -2.18 -1.41", "Pt 1.79 3.17 0.07", "Se 3.69 2.07 1.35", "Se 1.67 0.88 -0.98", "Se 1.82 5.35 1.25", "Se -0.01 4.21 -1.36", "Se -5.61 -1.13 1.23", "Pt -3.77 -0.04 -0.02", "Se -2.25 -1.41 1.59", "Se -3.64 -2.13 -1.39", "Pt -5.56 3.15 -0.14", "Se -3.73 2.14 1.38", "Se -5.51 1.02 -1.45", "Pt -1.86 -3.26 0.00", "Se 0.01 -4.31 1.19"]}, "notes_on_the_results": {"doubts": ["The finer k-mesh moved r²SCAN+rVV10's binding energy from 8.27 to 8.70 eV, so it probably depends on the cell's size too.", "The finer k-mesh moved r²SCAN+rVV10's barrier from 0.08 to 0.03 eV, so it probably depends on the cell's size too."]}, "run_times": ["relaxation with r²SCAN+rVV10 in our DFT code (3 atoms): 9 s on 8 vCPUs (AMD EPYC).", "starting structures, relaxed by the learned potential PET-MAD-S 1.6 (47 atoms): 36 s on 4 vCPUs (AMD EPYC).", "r²SCAN+rVV10 relaxations in our DFT code, with searches for lower electronic states, 40 runs (47 to 48 atoms): 65 to 1,399 s each on 16 vCPUs (AMD EPYC, Intel Xeon).", "a search for resting places and paths, by the learned potential PET-MAD-S 1.6 (48 atoms): 1,520 s on 8 vCPUs (AMD EPYC).", "r²SCAN+rVV10 climbing elastic band in our DFT code, with a search for lower electronic states at its top, 2 runs (48 atoms): 2,636 to 3,815 s each on 16 vCPUs (Intel Xeon).", "single points in our DFT code, with searches for lower electronic states, by r²SCAN+rVV10, rev-vdW-DF2, RPBE, 6 runs (1 to 48 atoms): 63 to 3,135 s each on 16 vCPUs (AMD EPYC, Intel Xeon).", "HSE06+rVV10 single point in our DFT code, started from r²SCAN+rVV10's, with searches for lower electronic states, 5 runs (1 to 48 atoms): 21 to 75 s each on one H200.", "HSE06+rVV10 single point in our DFT code, started from r²SCAN+rVV10's, with searches for lower electronic states (48 atoms): 52 s on one H100.", "single points in our DFT code, with searches for lower electronic states, by r²SCAN+rVV10 (47 atoms): 748 s on 16 vCPUs (Intel Xeon).", "r²SCAN+rVV10 relaxation of the solid metal in our DFT code (1 atoms): 12 s on 8 vCPUs (AMD EPYC)."]}